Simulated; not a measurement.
{"formula": "Sr2MnSnSe5", "space_group": "Cmc2_1", "property": "orbital make-up of the electronic states", "method": {"name": "r²SCAN+rVV10, with Löwdin's projections of the states", "program": "our DFT code", "known_error": "In our tests on 61 crystals, our DFT code and VASP agreed within 0.05 eV on a centre and 1 point on a share nine times in ten, but another choice of orbitals often changes a share by 10 to 60% of itself, and typically moves a centre by 0.1 eV, or by 0.3 for an early metal's d and 0.7 for a metal's p."}, "notes": ["Our DFT code projects the states on free atoms' orbitals, made orthogonal by Löwdin's method, and our own script averages over energy, so counts and shares are approximate.", "A shell's centre is the mean energy of the middle 80% of its filled states, over all its element's atoms, and its marks are the means around their 10% and 90% points. Its count includes its share of the bonds, so a formally empty shell has one too.", "Energies are from the valence-band top, and states are counted down to −12 eV, or −17 for Sn 5s, Sn 5p and Se 4p. A shell may have gaps between its marks, so its centre is a mean and needn't be a level. Weight in a distant band can pull a mark far out, and the centre too.", "The shares of the highest filled and the lowest empty state are means over any states that are degenerate with them. Those within 0.3 eV can differ, since a flatter band nearby can outweigh that state.", "The rest of the states lies in shells that aren't named, such as most elements' outer s, or in no orbital, as between the atoms. Most metals' empty p shells aren't projected on, so their neighbours' counts and shares take in part of that weight.", "The empty d shell of Sr is projected on for the shares, and not for the counts.", "The d shell of Sr is wide enough to take in part of the neighbours' states, so its weight in the filled states can be too high.", "These states are calculated without spin–orbit coupling, which would split Se 4p and Sn 5p.", "The remaining notes are on the crystal's structure and ground state.", "r²SCAN+rVV10 can choose the wrong magnetic order, or give one to a crystal that really has none."], "caution": "The crystal's structure or ground state is in some doubt; see the notes after the results.", "values": {"filled_shells": {"Mn 3d": {"electrons_per_atom": 5.3, "centre_eV": -2.41, "lower_mark_eV": -3.6, "upper_mark_eV": -0.5}, "Sn 5s": {"electrons_per_atom": 1.3, "centre_eV": -7.59, "lower_mark_eV": -13.1, "upper_mark_eV": -5.4}, "Sn 5p": {"electrons_per_atom": 2.0, "centre_eV": null, "lower_mark_eV": null, "upper_mark_eV": -2.1}, "Se 4p": {"electrons_per_atom": 5.0, "centre_eV": -2.06, "lower_mark_eV": -4.1, "upper_mark_eV": -0.6}}, "shares_within_0.3_eV_of_the_valence_band_top_percent": {"Se 4p": 69, "Mn 3d": 23, "Sr 4d": 3, "Sn 5p": 1, "the rest": 4}, "shares_within_0.3_eV_of_the_conduction_band_bottom_percent": {"Se 4p": 46, "Sn 5s": 26, "Sr 4d": 10, "Mn 3d": 6, "Sn 5p": 1, "the rest": 11}, "shares_of_the_highest_filled_state_percent": {"Se 4p": 75, "Mn 3d": 20, "Sr 4d": 2, "Sn 5p": 1, "the rest": 3}, "shares_of_the_lowest_empty_state_percent": {"Se 4p": 42, "Sn 5s": 25, "Sr 4d": 12, "Mn 3d": 7, "the rest": 14}}, "structure": {"cell": {"a": 4.113, "b": 17.933, "c": 12.961}, "sites": [["Sr", "4a", 0, 0.096, 0], ["Sr", "4a", 0, 0.1267, 0.3644], ["Mn", "4a", 0, 0.4375, 0.2294], ["Sn", "4a", 0, 0.2203, 0.6429], ["Se", "4a", 0, 0.0686, 0.619], ["Se", "4a", 0, 0.2701, 0.9977], ["Se", "4a", 0, 0.2987, 0.2863], ["Se", "4a", 0, 0.3658, 0.6744], ["Se", "4a", 0, 0.4977, 0.8952]], "relaxed_in": "r²SCAN+rVV10", "starting_structure": "a calculated one from the Alexandria database"}, "ground_state": {"method": "r²SCAN+rVV10", "program": "our DFT code", "energy_above_hull_meV_per_atom": 43, "magnetic_order": "antiferromagnetic"}, "notes_on_the_results": {"notes": ["Part of Sn 5p lies far down, among the s bands, which pull its lower mark down to −12.6 eV, and can pull its centre too, which comes out at −5.28 eV, so neither is given as a value.", "The remaining notes are on the crystal's structure and ground state.", "The crystal's relaxation moved far from the starting structure.", "The ground state's band edges weren't searched for again with spin–orbit coupling, so its gap with that may be too wide.", "Calculated moments can open a gap as narrow as this crystal's in one that is really a metal, as r²SCAN's do in TaSe₂, though a real gap may also be wider."]}, "run_times": {"this_property": ["Our DFT code, r²SCAN+rVV10 single point with density of states, 2 runs (36 atoms, 48 k-points, 245-point k-mesh for the density of states, spin-polarised): 11 min each on 16 vCPUs (AMD EPYC).", "Of these, the runs added for the analysis of the shells (methods run: r²SCAN+rVV10) used 2.8 vCPU-hours.", "Of these, the runs added for the analysis of the band edges (methods run: r²SCAN+rVV10) used 3.0 vCPU-hours.", "A calculation may also rest on runs that weren't added for it."]}}